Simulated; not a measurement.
{"formula": "MoCr2Si6", "space_group": "C222", "property": "lattice thermal conductivity", "of": {"temperature_K": 300}, "method": {"name": "the phonons' Boltzmann equation with three-phonon, four-phonon and isotope scattering, and wave-like tunnelling between branches, on forces from r²SCAN", "program": "The DFT code, phono3py 4.13 and FourPhonon 1.3, with our own scripts for the force constants", "known_error": "In our test of r²SCAN near 300 K on 44 crystals that are bonded in three dimensions, it lay typically 13% above single crystals' measured values and 50% above polycrystals', and one in ten was off by a factor of 2."}, "notes": ["Mo and Cr are ordered here on sites with like surroundings, over which a real sample may mix them at random. The conductivity is the ordered model's. Scattering by disorder is left out, so the disordered alloy's may be several times lower, above all where it mixes unlike masses.", "The conductivity is a mean over directions, for the perfect lattice as it is at 0 K, whether or not that survives to this temperature.", "The force constants were fitted to the forces in 158 randomly displaced supercells, with Born charges found by perturbation theory with r²SCAN.", "The strongest bonds set the cubic forces' share, which says little of a loosely held atom.", "The carriers' medians are weighted by the heat that each mode carries, and that of the free path needn't be the product of the other two. These medians follow whichever modes still carry the heat, so more scattering can raise them.", "Branches are counted from the lowest at each wavevector.", "The phonons' mesh has 1,078 wavevectors, and a listed mode's share of the heat is that of all its equivalent wavevectors together. The modes nearest Γ also stand for the longer waves that the mesh misses, so their shares, and those of the lowest frequencies, depend on the mesh.", "Tunnelling between branches is in the conductivity, and is left out of the shares of the heat and of the medians.", "The grains' walls are taken to scatter every phonon. The values by axis within one grain include tunnelling.", "An element's sites are numbered in the order in which the structure lists them.", "Wavevectors q are in the reciprocal axes of the conventional cell.", "The remaining notes are on the crystal's structure and ground state.", "r²SCAN puts the magnetic metals Cr, Fe and Co too low in energy beside many of their compounds, so one that has been made can seem unstable, most of all where that element is among its competing phases.", "In an intermetallic compound, boride, carbide or silicide of a transition metal, the gap in r²SCAN can be too wide as well as too narrow."], "values": {"conductivity_W_per_m_K": 19, "conductivity_by_axis_W_per_m_K": {"a": 18, "b": 19, "c": 22}, "isotopically_pure_conductivity_W_per_m_K": 20, "conductivity_in_100_nm_grains_W_per_m_K": 12, "conductivity_by_axis_within_one_100_nm_grain_W_per_m_K": {"a": 11, "b": 12, "c": 14}, "frequency_below_which_heat_is_carried_in_100_nm_grains_cm-1": {"50%": 165, "90%": 307}, "percent_of_heat_by_the_lowest_three_branches_in_100_nm_grains": 62, "lattice_thermal_diffusivity_mm2_per_s": 6.9, "isochoric_heat_capacity_MJ_per_m3_K": 2.79, "heat_carriers": {"median_free_path_nm": 45, "median_speed_km_per_s": 4.9, "median_lifetime_ps": 8.4, "percent_of_heat_capacity_that_carries_half_the_heat": 1.4}, "frequency_below_which_heat_is_carried_cm-1": {"50%": 135, "90%": 277}, "percent_of_heat_by_frequency_cm-1": {"0 to 50": 10, "50 to 100": 24, "100 to 150": 24, "150 to 200": 18, "200 to 250": 10, "250 to 300": 6, "300 to 350": 5, "over 350": 3}, "percent_of_heat_by_branch": {"1": 22, "2": 24, "3": 28, "4": 4, "5": 3, "6": 5, "7 to 27": 15}, "modes_that_carry_the_most_heat": [{"branch": 3, "at": "q = (1/11, 1/7, 1/7)", "equivalent_wavevectors": 8, "frequency_cm-1": 103, "speed_km_per_s": 8.3, "lifetime_ps": 17, "percent_of_heat": 2.4}, {"branch": 3, "at": "q = (0, 1/7, 1/7)", "equivalent_wavevectors": 4, "frequency_cm-1": 84, "speed_km_per_s": 8.5, "lifetime_ps": 24, "percent_of_heat": 2.1}, {"branch": 3, "at": "q = (1/11, 0, 1/7)", "equivalent_wavevectors": 4, "frequency_cm-1": 88, "speed_km_per_s": 8.5, "lifetime_ps": 22, "percent_of_heat": 1.9}, {"branch": 1, "at": "q = (0, 1/7, 0)", "equivalent_wavevectors": 2, "frequency_cm-1": 32, "speed_km_per_s": 5.2, "lifetime_ps": 120, "percent_of_heat": 1.9}, {"branch": 3, "at": "q = (0, 1/7, 0)", "equivalent_wavevectors": 2, "frequency_cm-1": 55, "speed_km_per_s": 8.7, "lifetime_ps": 39, "percent_of_heat": 1.7}, {"branch": 1, "at": "q = (1/11, 0, 0)", "equivalent_wavevectors": 2, "frequency_cm-1": 37, "speed_km_per_s": 5.3, "lifetime_ps": 87, "percent_of_heat": 1.7}, {"branch": 1, "at": "q = (1/11, 1/7, 0)", "equivalent_wavevectors": 4, "frequency_cm-1": 49, "speed_km_per_s": 5.2, "lifetime_ps": 52, "percent_of_heat": 1.6}, {"branch": 1, "at": "q = (0, 0, 1/7)", "equivalent_wavevectors": 2, "frequency_cm-1": 39, "speed_km_per_s": 5.2, "lifetime_ps": 76, "percent_of_heat": 1.6}], "heat_capacity_weighted_anharmonic_linewidth_percent_of_frequency": 0.41, "cubic_forces_at_classical_thermal_displacements_percent_of_harmonic": 11, "four_phonon_percent_of_heat_carrying_phonons_scattering": 4, "tunnelling_percent_of_conductivity": 1}, "structure": {"cell": {"a": 4.468, "b": 7.693, "c": 6.399}, "sites": [["Mo", "2a", 0, 0, 0], ["Cr", "4k", 0.25, 0.25, 0.6649], ["Si", "4g", 0, 0.3335, 0], ["Si", "8l", 0.2442, 0.4154, 0.3392]], "relaxed_in": "r²SCAN", "starting_structure": "a calculated one from the Alexandria database"}, "ground_state": {"method": "r²SCAN", "program": "dft", "energy_above_hull_meV_per_atom": 48, "magnetic_order": "none"}, "notes_on_the_results": {"notes": ["The conductivity would be 4% higher without four-phonon scattering, and 1% lower in the relaxation-time approximation.", "Our own correction for the longest sound waves, which phono3py's mesh samples poorly, gives 11% of the conductivity.", "By the fitted force constants, the lowest optical mode at Γ is 195 cm⁻¹, with 76% of its kinetic energy on Si (61% on Si2 and 15% on Si1) and 21% on Mo; and the lowest mode of the waves that double the cell, at q = (0, 0, 1/2), is 121 cm⁻¹, moving the atoms mostly along a, with 51% of its kinetic energy on Si (27% on Si2 and 24% on Si1), 36% on Mo and 13% on Cr. A mode can be low because its atoms are heavy, so these shares needn't show which atom is held most loosely.", "A separate calculation of its harmonic spectrum, by frozen waves, found no imaginary mode at its own wavevectors."]}, "run_times": {"this_property": ["Drawing of randomly displaced supercells: 2 s on 4 vCPUs (AMD EPYC).", "r²SCAN single point, 162 runs: from 8 s (27 atoms, 72 k-points) to 40 s (45 atoms, 96 k-points) on 16 vCPUs (AMD EPYC), summing to 48 min.", "r²SCAN DFPT permittivity and Born charges with their ground state (9 atoms, 360 k-points, further k-points of its own for the field's response): 35 s on 16 vCPUs (AMD EPYC).", "phono3py and FourPhonon, phonon Boltzmann transport with three-phonon scattering and randomly sampled four-phonon processes, after a fit of force constants to given forces (9 atoms, 1,078 three-phonon q-points): 4.8 min on 16 vCPUs (AMD EPYC).", "Together these used 14 vCPU-hours."]}}